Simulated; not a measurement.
{"formula": "InAl2P3", "space_group": "Cc", "property": "point defect", "of": {"defect": "Er on In's site"}, "method": {"name": "r²SCAN supercell at one k-point, searched from several starting structures in PBEsol, corrected for its size, and set against HSE06's band edges, with the 4f electrons of Er held in the core, as many as Er³⁺ has", "program": "VASP 6.6.1, with our DFT code for the band edges and the permittivity, and pydefect 0.10.1 for the correction", "known_error": "This sort of defect wasn't checked systematically, but donors' levels deeper than 0.1 eV were 0.4 eV from measured ones on average, and anion vacancies' 0.6 eV; any level at which the 4f shell of Er gains or loses an electron is missing, and so is any charge that needs one; formation energies were 0.5 eV off for Schottky and Frenkel pairs, nearly all in halides, and a like calculation of neutral oxygen vacancies was 0.8 eV off."}, "notes": ["Charges from +2 to −4 were calculated, in a supercell of 48 atoms whose images lie 10.5 Å apart. There, at one mean-value k-point, away from Γ, VASP relaxed 26 defect structures with PBEsol, and then, with r²SCAN, the best at each charge that the defect held. A relaxation stops, often at its first step in the second functional, once it is predicted to gain under 4 meV more in the first or 8 meV in the second, and that gain is counted. One that runs out of steps may have up to 50 meV left. The size correction (after Kumagai and Oba) uses a static permittivity of 10.4 to 10.5 by axis.", "The 4f electrons of Er are held in the core, so any band edge, level or trapping that they would bring is left out.", "The remaining notes are on the crystal's structure and ground state.", "The gap in r²SCAN is typically 20 to 30% too narrow, by our tests."], "caution": "Some of these results are doubtful; see the notes after them.", "structure": {"cell": {"a": 6.87, "b": 11.917, "c": 6.865, "beta": 109.34}, "sites": [["In", "4a", 0, 0.0863, 0], ["Al", "4a", 0.0002, 0.4172, 1], ["Al", "4a", 0.0007, 0.2535, 0.5006], ["P", "4a", 0.1067, 0.4179, 0.3672], ["P", "4a", 0.1331, 0.2609, 0.869], ["P", "4a", 0.137, 0.093, 0.3906]], "relaxed_in": "r²SCAN", "starting_structure": "a calculated one from the Alexandria database"}, "values": {"host_band_gap_eV": 2.32, "stable_charges": [0], "transition_levels": [], "formation_energy_with_fermi_level_at_valence_band_top_eV": {"0": 1.86, "-2": 7.4}, "formation_energy_with_fermi_level_in_mid_gap_eV": 1.86, "growth_for_these_energies": {"favours_the_defect": "most", "chemical_potentials_from_elements_at_0_K_eV": {"Er": -3.74, "In": -0.76}, "in_equilibrium_with": ["solid InP from the Materials Project", "solid ErP from the Materials Project"]}}, "ground_state": {"method": "r²SCAN", "program": "our DFT code", "energy_above_hull_meV_per_atom": 3, "magnetic_order": "none"}, "notes_on_the_results": {"notes": ["Aligned by the mean electrostatic potential, HSE06's valence-band top lies 0.29 eV below r²SCAN's, and its conduction-band bottom 0.06 eV above r²SCAN's, whose gap is 1.96 eV with the supercell's settings. Unless it is said below, a deep level stays put while those edges move, so its depth changes by that edge's shift.", "The defect is neutral at every Fermi level, with no level in the gap. No negative state was found to be stable in the gap (though the crossing (0/−2) lies only 0.45 eV inside the conduction band).", "At a charge of 0, it has 4 P at 2.65 to 2.67 Å, where In had 4 P at 2.55 Å.", "These energies put the crystal 3 meV per atom above its competing phases of other formulas, which is within the functional's error, so it is taken as level with them, which narrows the chemical potentials' range or fixes them.", "With the Fermi level at the valence-band top, the formation energy is 3.40 eV at a charge of +2, 10.67 eV at −3 and 14.21 eV at −4. By these runs those charges are never stable, and in a larger cell the defect may not keep them.", "At a charge of −2, where it isn't stable, the last carriers may be the band's own, which only so small a cell holds near the defect. An electron that might trap itself beside it wasn't sought. Only the nearest neighbours are listed, so longer bonds may be left out."]}, "run_times": {"this_property": ["Our DFT code, r²SCAN single point (12 atoms, 36 k-points): 9 s on 4 vCPUs (Intel Xeon 6975P-C).", "Our DFT code, HSE06 single point (12 atoms, 36 k-points): 42 s on 16 vCPUs (AMD EPYC).", "Our DFT code, r²SCAN single point with band energies (12 atoms, 80 k-points, bands at 4 k-points): 13 s on 4 vCPUs (Intel Xeon Platinum 8375C).", "Our DFT code, r²SCAN DFPT Γ-point phonons, permittivity and Born charges with their ground state (12 atoms, 4×4×4 k-mesh, 6×6×6 k-mesh for the density and further k-points of its own for the field's response): 7 s on one H100 GPU.", "pydefect, finite-size charge corrections, 26 runs: 2 to 3 s each on 4 vCPUs, summing to 54 s.", "Its runs, timed or not, include those on the perfect crystal, and any on an element, but not those behind its hull of competing phases."]}}